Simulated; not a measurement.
{"formula": "C16H16CuN4O8", "space_group": "P-1", "property": "magnetic ground state among collinear orders", "method": {"name": "r²SCAN+rVV10", "program": "dft", "known_error": "On insulators without a U in our tests, it told rightly whether a magnet has a net moment or is an antiferromagnet in 124 of 135, missed measured ordered moments by 0.4 μB on average, and gave an order to 9 of 22 that really have none. Its competing phases and elements may have used any of our builds. Put on one zero, their energies agreed within 0.13 meV per atom in nine of ten, but about one magnetic run in fifty ended in another state."}, "notes": ["The moments are spins alone, and a site's is that within a sphere whose radius is about 0.4 of its atom's shortest bond.", "A label such as N1 counts that element's sites, in the structure's order.", "r²SCAN binds monovalent Cu in oxides too weakly against divalent Cu and the metal, by about 0.1 eV for each Cu atom in our test against measurement. So it makes Cu₂O unstable against CuO and Cu, though the real one is stable.", "Without a U, the gap in r²SCAN+rVV10 of a compound with moments on an open d shell can be several times too narrow."], "caution": "Some of these results are doubtful; see the notes after them.", "structure": {"cell": {"a": 6.96, "b": 7.641, "c": 8.053, "alpha": 108.88, "beta": 90.78, "gamma": 93.39}, "sites": [["N", "2i", 0.0534, 0.1751, 0.8724], ["N", "2i", 0.3349, 0.46, 0.246], ["H", "2i", -0.0027, 0.2673, 0.4963], ["H", "2i", 0.0996, 0.9656, 0.3558], ["H", "2i", 0.2118, 0.5469, 0.6658], ["H", "2i", 0.3159, 0.5813, 0.9693], ["H", "2i", 0.3699, 0.8389, 0.8163], ["H", "2i", 0.3758, 0.4534, 0.3648], ["H", "2i", 0.385, 0.879, 0.023], ["H", "2i", 0.3776, 0.5793, 0.2187], ["Cu", "1a", 0, 0, 0], ["C", "2i", 0.0059, 0.8436, 0.2906], ["C", "2i", 0.0482, 0.287, 0.6293], ["C", "2i", 0.1672, 0.3243, 0.9639], ["C", "2i", 0.1663, 0.4412, 0.7228], ["C", "2i", 0.2186, 0.3249, 0.1439], ["C", "2i", 0.2265, 0.4605, 0.8934], ["C", "2i", 0.47, 0.8874, 0.544], ["C", "2i", 0.4786, 0.9131, 0.3707], ["O", "2i", 0.1477, 0.1949, 0.193], ["O", "2i", 0.3025, 0.8856, 0.9267], ["O", "2i", 0.433, 0.7515, 0.5952], ["O", "2i", 0.4496, 0.8069, 0.2162]], "relaxed_in": "r²SCAN+rVV10", "starting_structure": "a measured one from the Crystallography Open Database"}, "values": {"magnetic_order": "ferromagnetic", "kind_of_order_is_decided_in_this_method": false, "net_moment_μB_per_formula_unit": 1.0, "magnetisation_T": 0.029, "site_moments_μB": {"N1": 0.05, "Cu": 0.7, "O1": 0.05}, "list_of_orders": [{"order": "spins opposed in none of the Cu–Cu pairs at 6.96 Å, none at 7.64 Å and all at 8.05 Å", "energy_meV_per_magnetic_atom": -0.1}, {"order": "spins opposed in none of the Cu–Cu pairs at 6.96 Å, all at 7.64 Å and all at 8.05 Å", "energy_meV_per_magnetic_atom": -0.1}, {"order": "spins opposed in all of the Cu–Cu pairs at 6.96 Å, all at 7.64 Å and all at 8.05 Å", "energy_meV_per_magnetic_atom": 0.0}, {"order": "spins opposed in all of the Cu–Cu pairs at 6.96 Å, none at 7.64 Å and all at 8.05 Å", "energy_meV_per_magnetic_atom": 0.0}, {"order": "parallel spins", "energy_meV_per_magnetic_atom": 0}]}, "ground_state": {"method": "r²SCAN+rVV10", "program": "dft", "energy_above_hull_meV_per_atom": 219}, "notes_on_the_results": {"notes": ["By their coarse meshes of k-points, the list's energies can be several meV off.", "The lowest orders that were compared lie within 1 meV per magnetic atom of each other, so in this method the crystal would order only below about 10 K, if at all, unless other pairs of spins couple more strongly.", "The magnetic order is undecided, since the lowest states are too close to rank with confidence. One of them has opposed spins and no net moment, and the values are for another.", "No state is clearly lower than this one, of those found from nine collinear starts. The list's distances and energies, per Cu, are from rougher runs with fewer k-points, on the structure relaxed from parallel spins. With the full k-points, and relaxed only where that promised a gain, the best other state lies 0.1 meV per Cu lower. That is so slight that parallel spins are shown by convention. The list leaves out further states, from 0.0 up."]}}